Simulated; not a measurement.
{"formula": "La8RuRh2Pd", "space_group": "P2/m", "property": "electric field gradients and quadrupole couplings", "method": {"name": "r²SCAN", "program": "our DFT code", "known_error": "In our tests on 74 crystals, 83 quadrupole couplings of various elements lay typically 10% from the measured ones, and within 25% four times in five, though small ones can be far off."}, "notes": ["The gradients are for atoms at rest. Vzz is the tensor's principal value of largest size. A coupling is the size of eQVzz/h, for the isotope's tabulated quadrupole moment Q (Stone, IAEA, INDC(NDS)-0833, 2021). A site's number counts its element's sites in the structure's order.", "The gradient at Pd is what is left of large parts that cancel. In our repeats of gradients over 0.3 × 10²¹ V/m² that passed our other checks, our DFT code's and VASP's sizes differed by over a quarter at 3 of 36 sites of Pd and 12 of 55 of Pt."], "caution": "Some of these results are doubtful; see the notes after them.", "structure": {"cell": {"a": 6.812, "b": 8.571, "c": 6.843, "beta": 90.18}, "sites": [["La", "2m", 0.2743, 0, 0.6712], ["La", "2n", 0.2828, 0.5, 0.6608], ["La", "4o", 0.2247, 0.2392, 0.1677], ["Ru", "1a", 0, 0, 0], ["Rh", "2l", 0.5, 0.2503, 0.5], ["Pd", "1b", 0, 0.5, 0]], "relaxed_in": "r²SCAN", "starting_structure": "a calculated one from the Alexandria database"}, "values": {"sites": {"La1": {"Vzz_1e21_V_per_m2": 5.0, "asymmetry": 0.22, "Vzz_axis": "at 82° to its shortest bond (to Rh)", "isotope": "139La", "quadrupole_coupling_size_MHz": 24.9, "highest_NQR_line_MHz": 5.32}, "La2": {"Vzz_1e21_V_per_m2": 5.17, "asymmetry": 0.17, "Vzz_axis": "at 89° to its shortest bond (to Rh)", "isotope": "139La", "quadrupole_coupling_size_MHz": 25.8, "highest_NQR_line_MHz": 5.5}, "La3": {"Vzz_1e21_V_per_m2": 4.65, "asymmetry": 0.63, "Vzz_axis": "at 86° to its shortest bond (to Ru)", "isotope": "139La", "quadrupole_coupling_size_MHz": 23.2, "highest_NQR_line_MHz": 4.76}, "Ru": {"Vzz_1e21_V_per_m2": -5.03, "asymmetry": 0.42, "isotope": "101Ru", "quadrupole_coupling_size_MHz": 56.0, "highest_NQR_line_MHz": 16.3}, "Rh": {"Vzz_1e21_V_per_m2": 5.25, "asymmetry": 0.73}, "Pd": {"Vzz_1e21_V_per_m2": 6.59, "asymmetry": 0.26, "isotope": "105Pd", "quadrupole_coupling_size_MHz": 105, "highest_NQR_line_MHz": 31.1}}}, "ground_state": {"method": "r²SCAN", "program": "our DFT code", "energy_above_hull_meV_per_atom": 53, "magnetic_order": "none"}, "notes_on_the_results": {"notes": ["At Ru, Rh and Pd, a coarser mesh of k-points may change the gradient by up to a quarter, or by 0.04 × 10²¹ V/m² where it is small."]}, "run_times": {"this_property": ["Our DFT code, r²SCAN single point with electric field gradients, 2 runs (12 atoms): 16 s (200 k-points) and 24 s (490 k-points) on 16 vCPUs (AMD EPYC)."]}}